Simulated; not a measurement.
{"formula": "CaAu6Si2", "space_group": "P4/mmm", "property": "plasma frequency and Fermi velocity", "method": {"name": "r²SCAN", "program": "The DFT code and BoltzTraP2 26.3.1", "known_error": "In our tests on 28 metals, its plasma frequencies missed the measured ones by 13% in the median and were mostly too high, most of all in the magnets Fe and FeSn, at 1.7 and 2.6 times the measured."}, "notes": ["BoltzTraP2 interpolated the bands from 126 irreducible k-points. The sums over the Fermi surface are at 300 K, without spin–orbit coupling. The plasma frequency is Drude's, unscreened. All electrons are taken to have one mean free path λ, which isn't calculated. Correlations that make electrons heavier are left out."], "values": {"plasma_frequency_eV": 5.39, "rms_fermi_velocity_1e5_m_per_s": 8.4, "resistivity_times_mean_free_path_1e-16_ohm_m2": 15.2, "lowest_plasma_frequency_eV": 4.12, "highest_plasma_frequency_eV": 5.93, "resistivity_times_mean_free_path_along_best_axis_1e-16_ohm_m2": 13.0, "resistivity_times_mean_free_path_along_worst_axis_1e-16_ohm_m2": 22.9}, "structure": {"cell": {"a": 4.417, "c": 8.469}, "sites": [["Ca", "1a", 0, 0, 0], ["Au", "1b", 0, 0, 0.5], ["Au", "1d", 0.5, 0.5, 0.5], ["Au", "4i", 0, 0.5, 0.272], ["Si", "2h", 0.5, 0.5, 0.1397]], "relaxed_in": "r²SCAN", "starting_structure": "a calculated one from the Alexandria database"}, "ground_state": {"method": "r²SCAN", "program": "dft", "energy_above_hull_meV_per_atom": 2, "magnetic_order": "none"}, "notes_on_the_results": {"notes": ["The plasma frequency is 5.93 eV in the ab plane and 4.12 along c, with a root mean square of 5.39. On their own k-mesh, these sums have 0.29 states per eV and atom at the Fermi level.", "The resistivity times λ is 13.0 × 10⁻¹⁶ Ω m² in the ab plane and 22.9 along c, with a harmonic mean of 15.2."]}, "run_times": {"this_property": ["r²SCAN single point with band energies (9 atoms, 294 k-points, bands at 56 k-points): 18 s on 4 vCPUs (AMD EPYC).", "r²SCAN single point with band energies, 2 runs (9 atoms, 294 k-points): 11 s (bands at 126 k-points) and 14 s (bands at 320 k-points) on 16 vCPUs (AMD EPYC).", "BoltzTraP2, band interpolation and Boltzmann transport, 2 runs (9 atoms, 5 bands): 11 s (56 irreducible k-points) and 11 s (126 irreducible k-points) on 4 vCPUs (Intel Xeon).", "Together these used 9.3 vCPU-minutes."]}}